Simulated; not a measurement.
{"formula": "Ag3OsCl8", "space_group": "C222", "property": "effective masses", "method": {"name": "r²SCAN+rVV10 without spin–orbit coupling or phonons, as the bare bands' conductivity masses, averaged over each edge's carriers at 300 K", "program": "The DFT code and BoltzTraP2 26.3.1", "known_error": "Our tests don't cover masses that fail their checks, or that are from a gap under 0.1 eV."}, "notes": ["Carrier masses, by BoltzTraP2 on the DFT code's bands in r²SCAN+rVV10 without spin–orbit coupling, whose gap is 0.06 eV. They are averaged over the carriers in all of a band edge's valleys at 300 K, with one relaxation time. The figures in these notes are only a guide, and aren't given as values.", "The remaining notes are on the crystal's structure and ground state.", "The ground state's two gaps alone don't show whether spin–orbit coupling has inverted the bands.", "Without a U, the gap in r²SCAN+rVV10 of a compound with moments on an open d shell can be several times too narrow.", "The magnetic orders were compared without spin–orbit coupling, which is strong on Os, and can change which is lowest.", "r²SCAN+rVV10 can choose the wrong magnetic order, or give one to a crystal that really has none."], "caution": "Some of these results are doubtful; see the notes after them.", "values": {"electron_mass_mₑ": null, "hole_mass_mₑ": null}, "structure": {"cell": {"a": 7.044, "b": 10.63, "c": 7.894}, "sites": [["Ag", "2a", 0, 0, 0], ["Ag", "4k", 0.25, 0.25, 0.7657], ["Os", "2d", 0, 0, 0.5], ["Cl", "4g", 0, 0.2325, 0], ["Cl", "4h", 0, 0.219, 0.5], ["Cl", "8l", 0.2345, -0.0033, 0.7063]], "relaxed_in": "r²SCAN+rVV10", "starting_structure": "a calculated one from the Alexandria database"}, "ground_state": {"method": "r²SCAN+rVV10", "program": "dft", "energy_above_hull_meV_per_atom": 39, "magnetic_order": "antiferromagnetic"}, "notes_on_the_results": {"notes": ["Electrons: 2.44 mₑ along a, 12.7 along c and 32.6 along b, with a harmonic mean of 5.78. Their density-of-states mass, with all bands and valleys, is 8.93 mₑ. At the edge's own wavevector, the next band of its spin lies 0.10 eV higher. Among the states within 0.1 eV of the edge, that vertical distance falls to about 0.02 eV.", "Holes: 1.06 mₑ along a, 2.02 along c and 3.23 along b, with a harmonic mean of 1.72. Their density-of-states mass, with all bands and valleys, is 1.92 mₑ. At the edge's own wavevector, the next band of its spin lies 0.31 eV lower. Among the states within 0.1 eV of the edge, that vertical distance falls to about 0.10 eV.", "The magnetic cell is twice as large as the crystal's primitive cell. That folds the bands, so the next band can be the same one, brought from another wavevector.", "With a gap under 0.1 eV the masses are unsure, since a slight error in the levels could close it, or change a light mass greatly."]}, "run_times": {"this_property": ["r²SCAN+rVV10 single point with band energies, 5 runs (24 atoms, 192 k-points, spin-polarised): from 42 s (bands at 24 k-points) to 10 min (bands at 320 k-points) on 16 vCPUs, summing to 26 min.", "BoltzTraP2, band interpolation and Boltzmann transport (24 atoms, 12 bands, 393 irreducible k-points): 4 s on 4 vCPUs (AMD EPYC).", "Together these used 7.0 vCPU-hours."]}}